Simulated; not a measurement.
{"formula": "CdIn2Se3S", "space_group": "P1", "property": "band gap", "method": {"name": "HSE06, without phonons or spin–orbit coupling, but for the values that name the coupling", "program": "dft", "known_error": "In our tests on 150 semiconductors to which it gave 1 to 4 eV, HSE06 missed the measured gap by 0.3 eV on average, and was up to about 1 eV too narrow in ionic ones."}, "notes": ["In our tests on 16 gaps under 4 eV, HSE06 with the coupling was 0.2 eV narrower than measured on average, and it can be 1 eV narrower in an ionic crystal."], "values": {"band_gap_eV": 1.98, "gap_type": "direct", "valence_top_at": "Γ", "conduction_bottom_at": "Γ", "least_direct_gap_eV": 1.98, "band_gap_with_spin_orbit_eV": 1.89}, "structure": {"cell": {"a": 5.815, "b": 5.845, "c": 7.043, "alpha": 65.43, "beta": 65.73, "gamma": 89.57}, "sites": [["Cd", "1a", 0, 0, 0], ["In", "1a", 0.2461, 0.7539, 0.5077], ["In", "1a", 0.4906, 0.5056, 0.0027], ["Se", "1a", 0.0851, 0.141, 0.2809], ["Se", "1a", 0.6254, 0.587, 0.2806], ["Se", "1a", 0.8564, 0.3748, 0.7256], ["S", "1a", 0.3897, 0.8871, 0.7406]], "relaxed_in": "r²SCAN+rVV10", "starting_structure": "a calculated one from the Open Quantum Materials Database"}, "ground_state": {"method": "r²SCAN+rVV10", "program": "dft", "energy_above_hull_meV_per_atom": 17, "band_gap_eV": 1.51, "magnetic_order": "none"}, "notes_on_the_results": {"notes": ["The gap with spin–orbit coupling is HSE06's, less the 0.09 eV that the coupling takes from the gap in r²SCAN on this structure."]}, "run_times": {"this_property": ["HSE06 single point (7 atoms, 4×4×4 k-mesh): 24 s on 16 vCPUs (Intel Xeon).", "r²SCAN single point (7 atoms, 4×4×4 k-mesh): 15 s on 4 vCPUs (Intel Xeon).", "r²SCAN single point (7 atoms, 240 k-points): 25 s on 16 vCPUs (Intel Xeon).", "r²SCAN single point with band energies (7 atoms, 4×4×4 k-mesh, bands at 196 k-points): 11 s on 16 vCPUs (Intel Xeon).", "r²SCAN single point with band energies (7 atoms, 4×4×4 k-mesh, bands at 7 k-points): 21 s on 4 vCPUs (Intel Xeon).", "r²SCAN+SOC single point with band energies (7 atoms, 4×4×4 k-mesh, with a search for the band edges over many further k-points): 46 s on 16 vCPUs (Intel Xeon).", "Together these used 31 vCPU-minutes.", "Of these, the runs added for a study of the band edges with spin–orbit coupling (methods run: r²SCAN, r²SCAN+SOC) used 24 vCPU-minutes.", "A calculation may also rest on runs that weren't added for it."]}}